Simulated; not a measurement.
{"formula": "Ir(SH)S", "space_group": "R3m", "property": "one free layer's structure and bands, and the energy to peel it off the crystal", "method": {"name": "r²SCAN+rVV10", "program": "dft", "known_error": "In our tests its exfoliation energies lay within the wide scatter of measurements for three crystals and 35% under the one measurement for a fourth, the gaps of 11 monolayers were on average a fifth narrower than tunnelling spectra give on a substrate (which itself narrows them), and the ionisation energies of three dichalcogenides were within 0.15 eV of the usual values on a substrate, so that with the narrow gaps their affinities came out 0.4 to 0.6 eV too large, while wide-gap BN's ionisation energy was 1.5 eV too small."}, "notes": ["The layers touch through hydrogen atoms and may be held by hydrogen bonds, which hold none of the crystals in our tests.", "A layer's two faces differ, and the crystal's layers all point one way, so the free layer's energy includes that of the field across it, which the crystal lacks.", "The layer is polar, so its ionisation energies and affinities are for its lower face and then its upper one, by the heights in its structure.", "The layer's values leave out spin–orbit coupling, which can narrow a gap by several tenths of an eV, and move its edges, where they have Ir states.", "The shortest contact between the crystal's layers is H–S.", "The layer was relaxed with about 14 Å of vacuum between its images, keeping its symmetry, and wasn't tested for distortions or unstable vibrations. Its cell is converged to about 0.3% by its stress, with any steps made between relaxations in fixed cells.", "The space group and the ground state are the bulk crystal's, as are the sizes of the errors in the later notes, though their warnings about the method hold for the layer too.", "The remaining notes are on the crystal's structure and ground state.", "The gap in r²SCAN+rVV10 is typically 20 to 30% too narrow, by our tests."], "caution": "Some of these results are doubtful; see the notes after them.", "structure": {"free_layer": {"layer_group_in_its_standard_setting": "p3m1", "cell": {"a": 3.609, "b": 3.609, "gamma": 120.0}, "columns": ["element", "x", "y", "height_Å"], "atoms": [["Ir", 0.0, 0.0, -0.576], ["H", 0.3333, 0.6667, 1.808], ["S", 0.6667, 0.3333, -1.808], ["S", 0.3333, 0.6667, 0.442]], "relaxed_in": "r²SCAN+rVV10"}, "bulk_crystal": {"cell": {"a": 3.609, "c": 17.373}, "sites": [["Ir", "3a", 0, 0, 0], ["H", "3a", 0, 0, 0.4747], ["S", "3a", 0, 0, 0.3941], ["S", "3a", 0, 0, 0.5976]], "relaxed_in": "r²SCAN+rVV10", "starting_structure": "a calculated one from the Alexandria database"}}, "values": {"exfoliation_energy_meV_per_Å2": 38.8, "exfoliation_energy_meV_per_atom": 109, "exfoliation_energy_from_a_better_stacking_meV_per_Å2": 42.8, "layer_band_gap_eV": 2.08, "layer_gap_is_direct": null, "layer_least_direct_gap_eV": 2.14, "layer_least_direct_gap_at": "a point 0.5 of the way from Γ to M", "layer_ionisation_energy_eV": [6.72, 3.37], "layer_electron_affinity_eV": [4.64, 1.28], "layer_step_in_vacuum_level_eV": 3.35, "layer_magnetic_order": "none", "layer_thickness_between_outermost_nuclei_Å": 3.62, "layer_strain_when_freed_percent": 0.0, "layer_spacing_in_the_crystal_Å": 5.79, "shortest_contact_between_layers_Å": 2.13}, "ground_state": {"method": "r²SCAN+rVV10", "program": "dft", "energy_above_hull_meV_per_atom": 52, "magnetic_order": "none"}, "notes_on_the_results": {"notes": ["By an estimate from runs of rigid layers, whose atoms were then relaxed, the crystal would gain 4.1 meV/Å² by sliding its layers to another stacking.", "The layer's gap comes out indirect, with its valence top at a point 0.3 of the way from Γ to K and its conduction bottom at a point 0.5 of the way from Γ to M, but by under 0.1 eV, too little for the method to settle.", "The layer's gap in HSE06 isn't given, since that is set up only for a layer with a gap of its own whose two faces' vacuum levels differ by under 0.5 eV.", "In the DFT code's r²SCAN+rVV10, with no dipole correction, the layer's gap is 1.98 eV with spin–orbit coupling and 2.13 eV without. Without the dipole correction, the field of the layer's images can move both these results, so neither can be set against the 2.08 eV that it has with that correction.", "The gap with spin–orbit coupling isn't given as a value, since its run lacks a dipole correction."]}, "run_times": {"this_property": ["r²SCAN+rVV10 single point, 9 runs (4 atoms): from 6 s to 14 s (both of those: 245 k-points) on 4 vCPUs (Intel Xeon), summing to 80 s.", "r²SCAN+rVV10 relaxation in a fixed cell, 4 runs (4 atoms): from 10 s (49 k-points, cell with vacuum, 6 steps) to 15 s (49 k-points, cell with vacuum, 5 steps) on 4 vCPUs (Intel Xeon), summing to 48 s.", "r²SCAN+rVV10 single point with band energies, 6 runs (4 atoms, 49 k-points, cell with vacuum): from 12 s (bands at 41 k-points) to 19 s (bands at 42 k-points) on 4 vCPUs (Intel Xeon), summing to 91 s.", "r²SCAN+rVV10+SOC single point with band energies (4 atoms, 36 k-points, bands at 15 k-points, cell with vacuum): 21 s on 4 vCPUs (Intel Xeon).", "r²SCAN+rVV10+SOC single point with band energies (4 atoms, 36 k-points, with a search for the band edges over many further k-points, cell with vacuum): 10 s on 16 vCPUs (Intel Xeon).", "Together these used 19 vCPU-minutes."]}}